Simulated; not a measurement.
{"material": "amorphous Si₉₅Ca₅ oxynitride with 52% N", "nominal_atomic_percent": {"Ca": 1.96, "N": 31.59, "O": 29.16, "Si": 37.29}, "how_its_cells_were_made": "The learned potential PET-MAD-S 1.6 cooled 6 melts of about 102 atoms (starting temperature 3900 to 4200 K) at 86 to 92 K/ps, with its pressure corrected to DFT's, to 45% of their starting temperature, and then to 300 K in a few ps. VASP, in r²SCAN+rVV10 without spin, then relaxed each glass's atoms and volume at 0 K. Springs kept the hot anions from pairing. So fast a quench leaves more disorder than a real glass has, and the composition may really crystallise or unmix.", "cell": "Number 5 of 6. One cell's values scatter about the glass's.", "atoms_in_the_cell": {"Ca": 2, "N": 32, "O": 30, "Si": 38}, "structure": {"method": "A learned potential's quench, last relaxed in r²SCAN+rVV10 by our DFT code.", "cubic_cell_side_angstrom": 10.624, "positions_angstrom": {"Ca": [[4.9, 1.57, 10.3], [3.94, 9.64, 7.97]], "N": [[2.44, 5.75, 2.12], [0.8, 7.33, 0.66], [4.48, 0.83, 6.62], [7.87, 3.86, 1.75], [2.52, 2.98, 6.16], [2.2, 5.49, 4.99], [1.22, 2.1, 9.89], [3.66, 7.4, 3.63], [9.18, 1.52, 4.92], [8.75, 7.29, 4.99], [8.43, 3.77, 6.91], [4.04, 7.45, 6.49], [5.55, 3.21, 6.5], [5.09, 0.08, 1.61], [0.66, 10.21, 10.37], [5.52, 2.77, 2.74], [9.31, 6.36, 7.66], [7.67, 4.72, 9.48], [5.97, 7.81, 4.17], [1.68, 3.31, 3.23], [5.32, 7.57, 1.31], [7.32, 2.01, 0.17], [1.7, 4.61, 0.13], [5.44, 5.17, 2.8], [6.68, 5.89, 6.6], [7.61, 1.23, 2.79], [3.31, 2.81, 1.21], [4.02, 5.13, 7.2], [7.67, 10.24, 8.86], [3.57, 3.01, 8.86], [7.27, 8.53, 6.62], [7.6, 3.86, 4.6]], "O": [[1.58, 6.02, 7.58], [1.1, 0.78, 5.46], [0.55, 7.71, 6.09], [3.29, 0.11, 9.85], [5.17, 9.01, 10.03], [10.58, 3.89, 5.16], [9.88, 1.8, 1.29], [1.53, 0.79, 2.04], [10.52, 5.13, 2.13], [9.82, 9.91, 1.83], [9.25, 8.43, 10.36], [1.91, 0.4, 7.82], [9.22, 1.79, 9.09], [0.65, 7.23, 3.5], [7.19, 0.69, 6.28], [3.85, 9.63, 4.96], [7.29, 9.31, 1.24], [6.38, 1.81, 8.5], [5.47, 6.79, 8.89], [9.05, 7.46, 2.12], [7.89, 9.79, 4.27], [10.45, 9.53, 4.4], [0.27, 2.29, 7.34], [10.29, 4.22, 8.92], [0.65, 8.13, 8.65], [9.51, 10.15, 6.72], [3.29, 6.93, 10.21], [5.47, 4.08, 0.32], [5.81, 0.67, 4.26], [3.39, 1.31, 3.84]], "Si": [[3.91, 3.45, 7.26], [4.29, 0.55, 4.97], [7.67, 0.76, 4.44], [10.21, 0.2, 5.39], [2.52, 3.24, 10.14], [7.73, 1.2, 9.32], [2.14, 6.25, 0.47], [0.22, 8.56, 10.15], [1.61, 1.63, 6.75], [10.55, 2.63, 8.89], [9.11, 3.22, 5.39], [5.18, 6.87, 2.86], [6.92, 4.22, 6.19], [4.42, 8.13, 4.93], [2.82, 6.07, 6.52], [10.3, 7.97, 4.77], [8.85, 4.73, 8.34], [8.31, 2.17, 1.58], [4.86, 7.4, 10.27], [0.18, 0.43, 1.2], [8.08, 6.95, 6.64], [5.91, 1.61, 6.96], [0.28, 7.0, 7.55], [7.13, 3.86, 0.12], [2.3, 6.48, 3.62], [4.69, 3.85, 1.76], [1.38, 4.4, 1.9], [5.91, 1.12, 2.6], [6.77, 3.98, 3.09], [8.78, 8.83, 1.23], [1.81, 0.52, 9.49], [1.59, 3.84, 4.92], [7.96, 9.99, 7.29], [2.53, 1.94, 2.59], [5.68, 9.29, 1.0], [5.2, 6.32, 7.36], [7.41, 8.39, 4.85], [10.48, 6.74, 1.98]]}}, "density": {"method": "The volume that VASP's r²SCAN+rVV10 gave after the learned potential's quench.", "known_error": "It was 4% from the measured density (root mean square) in 45 oxide glasses and dense films.", "g_per_cm3": 2.87}, "thermal_conductivity": {"method": "Calculated by the harmonic theory of Allen and Feldman, in r²SCAN+rVV10 without spin, by our plane-wave PAW DFT code. That relaxed the cell's atoms again at its volume, to 0.003 eV/Å, and found its force constants by perturbation theory, at 500 eV and Γ. They were interpolated to 4×4×4 wavevectors, with the long-ranged forces of the Born charges. A mode's diffusivity sums its couplings to the others by the heat flux, and we gave that sum's delta function a Gaussian's standard deviation of 1.6 meV, which is four spacings of the lower half of the modes. The modes have Bose–Einstein statistics, and the structure is frozen at every temperature. Anharmonicity, the long free paths of sound waves, any electrons' heat and a film's interfaces are left out.", "known_error": "It usually reads low, and it failed its check on films. For about 55 bulk oxide glasses at room temperature, it gave a median 0.8 of the measured value, and 0.65 to 1.1 for eight in ten. About a quarter of those were measured as diffusivities, which we multiplied by our own heat capacities. For 19 oxide and nitride films the median was 0.8 too, but that range was 0.5 to 1.6, and it predicted the changes between one laboratory's films no better than assuming none. In–Zn and In–Ga–Zn oxides read 0.45 to 0.75, and no oxide of Hf or Zr could be checked. Other temperatures are nearly unchecked, and the cold values can be much lower still, as Si₃N₄'s was at 100 K.", "cautions": ["Some of these results are doubtful; see the notes after them."], "at_300_k_w_per_m_k": 1.13, "along_x_y_and_z_at_300_k_w_per_m_k": [1.11, 1.16, 1.12], "by_temperature_w_per_m_k": {"100 K": 0.449, "150 K": 0.698, "200 K": 0.884, "250 K": 1.02, "300 K": 1.13, "400 K": 1.27, "500 K": 1.36, "600 K": 1.42}, "notes_on_the_results": {"cautions": ["In this cell, halving or doubling the Gaussian changes the value at 100 K by 11%."]}}, "dielectric_response": {"method": "Perturbation theory in r²SCAN+rVV10 by our DFT code, on a shifted 2×2×2 mesh, with the ions' part from the harmonic modes at Γ. One soft mode can dominate that part in a cell.", "known_error": "These weren't themselves checked against measurements. In 356 oxide cells both constants were a median 2% above those of a method in VASP, whose static constant erred by about 25% against measured oxides. That one was 1.6 to 1.8 times too high for five of nine films with much La or Zr, and only 0.4 to 0.6 of the four highest measured constants, those of Nb₂O₅, SrTa₂O₆, LaLuO₃ and a bismuth borate.", "electronic_dielectric_constant": 3.29, "static_dielectric_constant": 6.88, "mean_born_charges_e": {"Ca": 2.41, "N": -2.23, "O": -1.9, "Si": 3.25}}, "run_times": ["r²SCAN+rVV10 relaxation, perturbation theory with a field and Allen–Feldman sums in our DFT code (102 atoms): 442 s on 16 vCPUs (AMD EPYC)."]}